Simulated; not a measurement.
{"formula": "Sr3GaP3", "space_group": "Cmce", "property": "orbital make-up of the electronic states", "method": {"name": "r²SCAN+rVV10, with Löwdin's projections of the states", "program": "our DFT code", "known_error": "In our tests on 61 crystals, our DFT code and VASP agreed within 0.05 eV on a centre and 1 point on a share nine times in ten, but another choice of orbitals often changes a share by 10 to 60% of itself, and typically moves a centre by 0.1 eV, or by 0.3 for an early metal's d and 0.7 for a metal's p."}, "notes": ["Our DFT code projects the states on free atoms' orbitals, made orthogonal by Löwdin's method, and our own script averages over energy, so counts and shares are approximate.", "A shell's centre is the mean energy of the middle 80% of its filled states, over all its element's atoms, and its marks are the means around their 10% and 90% points. Its count includes its share of the bonds, so a formally empty shell has one too.", "Energies are from the valence-band top, and states are counted down to −17 eV. A shell may have gaps between its marks, so its centre is a mean and needn't be a level. Weight in a distant band can pull a mark far out, and the centre too.", "The shares of the highest filled and the lowest empty state are means over any states that are degenerate with them. Those within 0.3 eV can differ, since a flatter band nearby can outweigh that state.", "The rest of the states lies in shells that aren't named, such as most elements' outer s, or in no orbital, as between the atoms. Most metals' empty p shells aren't projected on, so their neighbours' counts and shares take in part of that weight.", "The empty d shell of Sr is projected on for the shares, and not for the counts.", "The d shell of Sr is wide enough to take in part of the neighbours' states, so its weight in the filled states can be too high."], "caution": "The crystal's structure or ground state is in some doubt; see the notes after the results.", "structure": {"cell": {"a": 18.733, "b": 6.382, "c": 12.385}, "sites": [["Sr", "8f", 0, 0.1781, 0.1492], ["Sr", "16g", 0.1764, 0.1901, 0.8692], ["Ga", "8d", 0.4138, 0, 0], ["P", "8f", 0, 0.2042, 0.3983], ["P", "16g", 0.1588, 0.2044, 0.6199]], "relaxed_in": "r²SCAN+rVV10", "starting_structure": "a measured one from the Crystallography Open Database"}, "values": {"filled_shells": {"Ga 4s": {"electrons_per_atom": 1.0, "centre_eV": -7.29, "lower_mark_eV": -11.1, "upper_mark_eV": -4.6}, "Ga 4p": {"electrons_per_atom": 2.0, "centre_eV": null, "lower_mark_eV": null, "upper_mark_eV": -1.8}, "P 3p": {"electrons_per_atom": 4.5, "centre_eV": -1.5, "lower_mark_eV": -3.8, "upper_mark_eV": -0.4}}, "shares_within_0.3_eV_of_the_valence_band_top_percent": {"P 3p": 85, "Sr 4d": 11, "Ga 4p": 1, "the rest": 3}, "shares_within_0.3_eV_of_the_conduction_band_bottom_percent": {"Sr 4d": 67, "P 3p": 16, "Ga 4s": 8, "Ga 4p": 2, "the rest": 8}, "shares_of_the_highest_filled_state_percent": {"P 3p": 90, "Sr 4d": 6, "the rest": 4}, "shares_of_the_lowest_empty_state_percent": {"Sr 4d": 69, "P 3p": 14, "Ga 4s": 9, "the rest": 7}}, "ground_state": {"method": "r²SCAN+rVV10", "program": "our DFT code", "energy_above_hull_meV_per_atom": 0, "magnetic_order": "none"}, "notes_on_the_results": {"notes": ["Part of Ga 4p lies far down, among the s bands, which pull its lower mark down to −9.5 eV, and can pull its centre too, which comes out at −4.87 eV, so neither is given as a value.", "The remaining notes are on the crystal's structure and ground state.", "Learned potentials relaxed some other structures of this formula and put them higher, and DFT didn't calculate them, so one may still be lower.", "At its size, the gap in r²SCAN+rVV10 is typically 20 to 40% too narrow, by our tests, and can be under half the real one."]}, "run_times": {"this_property": ["Our DFT code, r²SCAN+rVV10 single point with density of states, 2 runs (28 atoms, 75 k-points, 405-point k-mesh for the density of states): 77 to 91 s each on 16 vCPUs (AMD EPYC).", "Of these, the runs added for the analysis of the shells (methods run: r²SCAN+rVV10) used 24 vCPU-minutes.", "Of these, the runs added for the analysis of the band edges (methods run: r²SCAN+rVV10) used 21 vCPU-minutes.", "A calculation may also rest on runs that weren't added for it."]}}